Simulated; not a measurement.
{"formula": "Co3GaAl2", "space_group": "P4/mmm", "property": "phonon spectrum", "method": {"name": "harmonic phonons by finite displacements in r²SCAN", "program": "The DFT code for the forces and phonopy 4.13 for the interpolation, with our own scripts for the force constants and sums", "known_error": "In our tests on crystals that r²SCAN makes magnetic metals, the highest optical frequency at Γ, without any longitudinal shift, was typically 4% from the measured one and at worst 19% (12 crystals), but it gave a stable ferromagnet (hcp Co) a large imaginary mode in two programs."}, "notes": ["The force constants are from frozen waves at 15 distinct wavevectors, on a superlattice that is at least 11 Å across.", "Its magnetic state has less symmetry than its space group, as has any distortion that comes with it, which can split modes, and where it makes two kinds of one named point, the softer is listed.", "The electrons are smeared by 0.15 eV, which weakens any anomaly that comes from the Fermi surface.", "The sums over the modes are given whether or not the crystal survives to each temperature, and leave out anharmonicity, thermal expansion, the electrons' part and the spins' part.", "The k-points can move a metal's low modes far: in our tests a denser mesh raised one by half in one metal, and made a large imaginary one real in another.", "The spectrum is that of this magnetic state, and weak moments that the real metal lacks could hide an instability.", "An instability that the Fermi surface causes between the calculated wavevectors could be missed, as could a weak one to a uniform strain.", "The Debye temperature is that of a Debye spectrum with the same mean frequency, and can lie far from the usual one, which rests on the sound waves.", "The dispersion's lines are in the reciprocal axes of the conventional cell, and run from Γ up to the wave that doubles the primitive cell. A point with * is interpolated, which is least sure for the lowest branches, and can make a real mode imaginary. The moments make some equivalent directions unlike. Each line is only one of those, and its indices don't say which.", "The remaining notes are on the crystal's structure and ground state.", "r²SCAN can give a metal moments that are too large, or that the real one lacks, and can choose the wrong order."], "caution": "Some of these results are doubtful; see the notes after them.", "structure": {"cell": {"a": 2.858, "c": 8.432}, "sites": [["Co", "1a", 0, 0, 0], ["Co", "2g", 0, 0, 0.3333], ["Ga", "1d", 0.5, 0.5, 0.5], ["Al", "2h", 0.5, 0.5, 0.1656]], "relaxed_in": "r²SCAN", "starting_structure": "a calculated one from the Alexandria database"}, "values": {"has_imaginary_modes": false, "highest_frequency_cm-1": 419, "optical_frequencies_at_gamma_cm-1": [155, 157, 165, 166, 214, 226, 233, 236, 270, 308, 312, 331, 335, 363, 416], "frequencies_at_zone_boundary_cm-1": {"Z": [82, 83, 91, 92, 121, 133, 204, 206, 220, 223, 258, 270, 310, 314, 330, 334, 369, 411], "M": [152, 164, 195, 219, 222, 223, 226, 229, 239, 252, 280, 280, 316, 358, 360, 377, 382, 394], "R": [153, 156, 176, 199, 199, 203, 209, 213, 220, 234, 271, 276, 290, 295, 333, 380, 381, 386], "X": [156, 158, 176, 191, 196, 201, 202, 217, 230, 245, 251, 279, 290, 295, 341, 373, 383, 385], "A": [158, 166, 196, 198, 206, 228, 236, 239, 250, 255, 273, 278, 312, 360, 363, 376, 383, 394]}, "dispersion_cm-1": {"(ζ, 0, 0)": {"ζ = 0": [0, 0, 0, 155, 157, 165, 166, 214, 226, 233, 236, 270, 308, 312, 331, 335, 363, 416], "ζ = 1/8*": [64, 64, 86, 151, 158, 161, 171, 224, 230, 231, 247, 261, 306, 325, 327, 350, 357, 405], "ζ = 1/4": [119, 121, 133, 148, 169, 179, 188, 225, 233, 233, 250, 267, 300, 317, 338, 356, 376, 386], "ζ = 3/8*": [144, 144, 159, 176, 196, 208, 209, 217, 224, 225, 253, 280, 294, 303, 337, 369, 381, 386], "ζ = 1/2": [156, 158, 176, 191, 196, 201, 202, 217, 230, 245, 251, 279, 290, 295, 341, 373, 383, 385]}, "(ζ, ζ, 0)": {"ζ = 0": [0, 0, 0, 155, 157, 165, 166, 214, 226, 233, 236, 270, 308, 312, 331, 335, 363, 416], "ζ = 1/8*": [74, 89, 128, 160, 161, 166, 174, 232, 233, 241, 248, 255, 319, 324, 343, 344, 352, 397], "ζ = 1/4*": [120, 154, 166, 181, 187, 194, 222, 227, 231, 253, 256, 264, 332, 339, 351, 351, 362, 375], "ζ = 3/8*": [147, 181, 183, 207, 211, 217, 222, 231, 238, 238, 272, 276, 323, 352, 364, 368, 372, 382], "ζ = 1/2": [152, 164, 195, 219, 222, 223, 226, 229, 239, 252, 280, 280, 316, 358, 360, 377, 382, 394]}, "(0, 0, ζ)": {"ζ = 0": [0, 0, 0, 155, 157, 165, 166, 214, 226, 233, 236, 270, 308, 312, 331, 335, 363, 416], "ζ = 1/8*": [22, 22, 33, 143, 144, 176, 177, 201, 232, 235, 236, 271, 308, 312, 331, 335, 364, 415], "ζ = 1/4*": [44, 44, 65, 126, 127, 179, 188, 190, 229, 231, 247, 271, 309, 313, 331, 334, 366, 414], "ζ = 3/8*": [65, 66, 96, 107, 108, 155, 199, 201, 223, 226, 255, 271, 309, 314, 330, 334, 368, 412], "ζ = 1/2": [82, 83, 91, 92, 121, 133, 204, 206, 220, 223, 258, 270, 310, 314, 330, 334, 369, 411]}}, "density_of_states": {"bin_width_cm-1": 25, "percent_of_modes": [0, 0, 0, 1, 2, 5, 9, 9, 15, 14, 8, 4, 6, 9, 9, 8, 1]}, "mean_frequency_cm-1": 254, "mean_frequency_by_element_cm-1": {"Co": 222, "Ga": 199, "Al": 329}, "debye_temperature_of_the_mean_frequency_K": 486, "widest_gap_cm-1": 0, "zero_point_energy_meV_per_atom": 47.2, "vibrational_free_energy_meV_per_atom": {"50 K": 47, "100 K": 46, "200 K": 36, "298 K": 16, "600 K": -83, "1000 K": -274}, "vibrational_entropy_J_per_K_mol_atoms": {"50 K": 0.7, "100 K": 4.6, "200 K": 14.8, "298 K": 22.9, "600 K": 39.2, "1000 K": 51.7}, "isochoric_heat_capacity_J_per_K_mol_atoms": {"50 K": 2.3, "100 K": 10.0, "200 K": 18.9, "298 K": 21.9, "600 K": 24.1, "1000 K": 24.6}, "isochoric_specific_heat_at_298_K_J_per_g_K": 0.437, "mean_on_site_force_constant_N_per_m": {"Co": 183, "Ga": 175, "Al": 178}, "rms_displacement_along_one_axis_at_298_K_Å": {"Co": 0.06, "Ga": 0.061, "Al": 0.062}, "rms_displacement_along_one_axis_at_0_K_Å": {"Co": 0.037, "Ga": 0.037, "Al": 0.045}, "rms_displacement_by_axis_at_298_K_Å": {"Co": {"c": 0.059, "perpendicular to c": 0.06}, "Ga": {"c": 0.061, "perpendicular to c": 0.062}, "Al": {"c": 0.061, "perpendicular to c": 0.063}}}, "ground_state": {"method": "r²SCAN", "program": "dft", "energy_above_hull_meV_per_atom": 0, "magnetic_order": "antiferromagnetic"}, "notes_on_the_results": {"notes": ["Those differ slightly, which adds to the error of any difference between the runs, and can by itself fail a check.", "The zone's boundary is listed only where a wave doubles the cell. The softest mode there has 50% of its kinetic energy on Co and 44% on Ga, and moves the atoms mostly perpendicular to c. Ga moves furthest.", "The spectrum has no gap wider than 6 cm⁻¹.", "The forces are those of its calculated antiferromagnetic order at 0 K.", "The remaining notes are on the crystal's structure and ground state.", "In its magnetic order, a distortion strains the crystal by up to 1.6%, which is averaged out in the structure that is given."]}, "run_times": {"this_property": ["r²SCAN single point, 65 runs (spin-polarised): from 10 s (12 atoms, 768 k-points) to 21 min (48 atoms, 192 k-points) on 16 vCPUs, summing to 7.0 h.", "r²SCAN single point, 2 runs (48 atoms, 192 k-points, spin-polarised): 75 min to 2.8 h each on 16 vCPUs (Intel Xeon).", "phonopy, phonon spectrum and thermal properties from given force constants (6 atoms): 2 s on 4 vCPUs (AMD EPYC).", "phonopy, phonon density of states from given force constants (6 atoms): 2 s on 4 vCPUs (AMD EPYC).", "phonopy, phonon dispersion from given force constants (6 atoms): 1 s on 4 vCPUs (AMD EPYC).", "Together these used 176 vCPU-hours."]}}